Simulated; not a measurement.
{"formula": "La3CoC4", "space_group": "C2/m", "property": "relaxed structure and formation energy", "method": {"name": "r²SCAN", "program": "dft", "known_error": "On alloys and other crystals with few anions or none in our tests, it missed measured formation enthalpies by 0.05 eV per atom and volumes by 1.5% on average. Its competing phases and elements may have used any of our builds. Put on one zero, their energies agreed within 0.13 meV per atom in nine of ten, but about one magnetic run in fifty ended in another state."}, "notes": ["The hull is built from a list of measured and predicted phases of these elements, in the same method. Most of those were relaxed by a learned potential and then loosely by DFT, which in a few left the potential's cell as it was.", "In our tests the cohesive energies of 22 transition metals missed by 0.4 eV per atom on average, and a compound carries its elements' errors in proportion.", "The states at the Fermi level are averaged over about 0.1 eV.", "A label such as La1 counts that element's sites, in the structure's order.", "r²SCAN puts the magnetic metals Cr, Fe and Co too low in energy beside many of their compounds, so one that has been made can seem unstable, most of all where that element is among its competing phases. In our tests, the formation energies of CoSb, Co₂P, Zr₂Co, HfCo₂, FeGe, FeSi and Cr₃Si lay about 0.1 to 0.2 eV per atom above measured ones, but those of Pt's alloys with Cr or Fe (CrPt₃, FePt, FePt₃ and Fe₃Pt) lay about as far below."], "values": {"formation_energy_eV_per_atom": -0.314, "energy_above_hull_meV_per_atom": 0, "cohesive_energy_eV_per_atom": 6.19, "band_gap_eV": 0.0, "states_at_fermi_level_per_eV_per_atom": 0.19, "unenhanced_sommerfeld_coefficient_mJ_per_K2_per_mol_of_atoms": 0.44, "density_g_per_cm3": 6.39, "volume_Å3_per_atom": 17.02, "magnetic_order": "none", "dimensions_of_bonding": 3, "is_polar": false, "nearest_neighbours_Å": {"C–C": 1.33, "Co–C": 1.8, "La–C": 2.61}, "neighbours": {"La1": "4 C at 2.78 Å, 4 Co at 2.90 Å and 6 La (2 at 3.30, 2 at 3.83 and 2 at 3.94 Å) [4 more C at 3.36 Å]", "La2": "7 C at 2.61 to 2.95 Å, 8 La (1 at 3.30 and 7 at 3.75 to 3.94 Å) and 2 Co at 3.48 Å", "Co": "2 C at 1.80 Å (180° apart) and 4 La at 2.90 Å", "C1": "1 C at 1.33 Å and 5 La (1 at 2.61, 2 at 2.85 and 2 at 2.95 Å)", "C2": "1 C at 1.33 Å, 1 Co at 1.80 Å (C–C–Co 179°) and 4 La (2 at 2.72 and 2 at 2.78 Å)"}, "shortest_distances_of_other_pairs_Å": {"Co–Co": 3.83}, "lowest_mixture_of_other_formulas": [{"formula": "La7Co2C12", "space_group": "P-3", "share_of_atoms": 0.477, "formation_energy_eV_per_atom": -0.336, "structure_is_from": "our own calculations"}, {"formula": "LaCoC2", "space_group": "Cc", "share_of_atoms": 0.318, "formation_energy_eV_per_atom": -0.307, "structure_is_from": "the Materials Project"}, {"formula": "La2C", "space_group": "R-3m", "share_of_atoms": 0.204, "formation_energy_eV_per_atom": -0.223, "structure_is_by_analogy": true}], "energy_above_that_mixture_meV_per_atom": -11}, "structure": {"cell": {"a": 16.511, "b": 3.829, "c": 4.353, "beta": 98.35}, "sites": [["La", "2a", 0, 0, 0], ["La", "4i", 0.1752, 0, 0.7173], ["Co", "2d", 0, 0.5, 0.5], ["C", "4i", 0.3347, 0, 0.7729], ["C", "4i", 0.4049, 0, 0.6549]], "relaxed_in": "r²SCAN", "before_relaxation": {"source": "a calculated one from the Open Quantum Materials Database", "space_group": "P-1", "cell": {"a": 3.813, "b": 4.342, "c": 8.49, "alpha": 98.23, "beta": 102.28, "gamma": 90.24}, "sites": [["La", "1a", 0, 0, 0], ["La", "2i", 0.1769, 0.7173, 0.3513], ["Co", "1e", 0.5, 0.5, 0], ["C", "2i", 0.3313, 0.7736, 0.6681], ["C", "2i", 0.4048, 0.6566, 0.8086]]}}, "notes_on_the_results": {"notes": ["DFT reaches this structure both by itself and after a learned potential has taken the relaxation's first steps. No distortion of lower symmetry was looked for, except any that an order of spins or orbitals brings, so the crystal may be unstable against one.", "The crystal's relaxation began in space group P-1 with 8 atoms in the primitive cell, and ended within 0.03 Å of the higher symmetry of space group C2/m.", "Through its 4 C, La1 shares edges with 4 La, and corners with 4 La (La–C–La 174°). Through its 7 C, La2 shares faces with 2 La, edges with 7 La, and corners with 6 La. That count leaves out Co.", "The formation energy is relative to double hcp La, ferromagnetic fcc Co (lower in r²SCAN than its usual form) and graphite.", "No other structure of this formula was found to lie lower.", "No lower state came from starting with parallel or opposed spins.", "It has no gap, as the valence and conduction bands overlap, by at least 0.43 eV."]}, "run_times": {"relaxation_and_ground_state": ["The learned potential PET-OMat, first guess at the structure, which DFT may not use (8 atoms): 12 s on 4 vCPUs (Intel Xeon).", "r²SCAN single point, 10 runs: from 11 s (8 atoms, 72 k-points, spin-polarised) to 79 s (16 atoms, 128 k-points, spin-polarised, light settings) on 4 vCPUs, summing to 6.0 min.", "r²SCAN single point (16 atoms, 128 k-points, spin-polarised, light settings): 18 s on 16 vCPUs (AMD EPYC).", "r²SCAN relaxation, 2 runs (8 atoms): 16 s (108 k-points, 5 steps) and 43 s (320 k-points, 7 steps) on 4 vCPUs (Intel Xeon 6975P-C).", "r²SCAN relaxation (8 atoms, 660 k-points, 5 steps): 28 s on 16 vCPUs (AMD EPYC).", "r²SCAN single point with band energies, 3 runs (8 atoms, 320 k-points): from 19 s (bands at 105 k-points) to 79 s (bands at 850 k-points) on 4 vCPUs, summing to 2.2 min.", "Together these used 50 vCPU-minutes."]}}